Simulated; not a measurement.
{"formula": "Nd3Pt7Sb4", "space_group": "C2/m", "property": "surface energy and work function", "of": {"face": "(0 0 1)", "terminations": ["Pt, with NdPt at 0.36 Å beneath it as cut", "Pt, with Sb at 1.04 Å beneath it as cut"]}, "method": {"name": "r²SCAN on a slab", "program": "our DFT code", "known_error": "In our r²SCAN tests, work functions were 0.2 eV too low on average and up to 0.7 (37 faces of 16 crystals), and five elements' mean surface energies within 21% of measurement; compounds' are untested."}, "notes": ["The surface stress is rough: in our test on one face of a metal, it went from 0.8 to 1.9 N/m with the mesh and the thickness.", "The cut breaks 11.1 Nd–Pt (3.15 to 3.28 Å), 11.1 Nd–Sb (3.28 to 3.57 Å), 8.4 Pt–Pt (2.82 to 2.83 Å) and 5.6 Pt–Sb (2.59 to 2.95 Å) bonds per nm², for the two new faces together.", "The slab's two sides differ, so its energy and stress are their means, and any pair of numbers is in the order of the terminations.", "The slab is bare and stoichiometric. A learned potential (PET-OMat) chose its cut and starting positions, from which r²SCAN relaxed it, with its middle held. A reconstruction may have been missed, and no other thickness was tried.", "The values leave out spin–orbit coupling.", "The remaining notes are on the crystal's structure and ground state.", "Nd is calculated as trivalent, with its 4f electrons held in the core, so their moment and levels are left out. Its PAW file is pslibrary's, regenerated with an added f projector that was set by agreement with VASP.", "The ground state's values with spin–orbit coupling are our DFT code's without it, plus the changes that VASP finds in r²SCAN, since our DFT code can't add it with our PAW files that hold 4f electrons in the core."], "caution": "Some of these results are doubtful; see the notes after them.", "values": {"mean_surface_energy_J_per_m2": 1.08, "work_function_eV": [3.52, 4.34], "mean_tensile_surface_stress_averaged_over_directions_N_per_m": 0.7, "outer_atoms_move_out_from_slab_middle_A": [{"Pt": -0.39}, {"Pt": -0.99}]}, "structure": {"cell": {"a": 16.662, "b": 4.308, "c": 10.453, "beta": 128.74}, "sites": [["Nd", "2a", 0, 0, 0], ["Nd", "4i", 0.3285, 0, 0.3162], ["Pt", "2c", 0, 0, 0.5], ["Pt", "4i", 0.1233, 0, 0.8466], ["Pt", "4i", 0.3288, 0, 0.7264], ["Pt", "4i", 0.4848, 0, 0.6798], ["Sb", "4i", 0.1379, 0, 0.4075], ["Sb", "4i", 0.3278, 0, 0.9736]], "relaxed_in": "r²SCAN", "starting_structure": "a measured one from the Crystallography Open Database", "slab": {"atoms": 28, "thickness_A": 16.3, "surface_cell": {"a": 4.31, "b": 8.6, "gamma": 104.5}}}, "ground_state": {"method": "r²SCAN", "program": "our DFT code", "energy_above_hull_meV_per_atom": 19, "magnetic_order_without_4f_moments": "none"}, "notes_on_the_results": {"notes": ["Relaxing forms new Nd–Pt bonds of 2.82 Å in place of severed ones.", "It moves Pt atoms by up to 1.1 Å, so the values are of a face that has rearranged, and may no longer end as it was cut.", "Another cut of this face gives 1.16 J/m², as the mean of its two sides."]}, "run_times": {"this_property": ["The learned potential PET-OMat, first guess at the structure, which DFT may not use (14 atoms): 10 s on 4 vCPUs (AMD EPYC).", "The learned potential PET-OMat, screening and relaxations of candidate slabs, 3 runs (at most 112 atoms): from 37 s (1 face) to 8.2 min (15 faces) on 16 vCPUs, summing to 9.9 min.", "Our DFT code, r²SCAN relaxation in a fixed cell, 4 runs (cell with vacuum): from 59 s (28 atoms, 36 k-points, 6 steps) to 7.2 min (56 atoms, 25 k-points, 6 steps) on 16 vCPUs (Intel Xeon), summing to 16 min.", "Our DFT code, r²SCAN single point, 8 runs: from 96 s (28 atoms, 78 k-points, cell with vacuum) to 11 min (56 atoms, 49 k-points, cell with vacuum) on 16 vCPUs (Intel Xeon), summing to 32 min.", "Together these used 15 vCPU-hours.", "These runs were for 4 cuts of its faces together."]}}